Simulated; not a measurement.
{"formula": "CaCr3O(PO4)3", "space_group": "P2_1/m", "property": "orbital make-up of the electronic states", "method": {"name": "r²SCAN+U (U = 1 eV on Cr), with Löwdin's projections of the states", "program": "our DFT code", "known_error": "In our tests on eleven compounds of Cr to Ni, VASP's U, which acts on other orbitals than our DFT code's, gave the d states 1 to 9 points more of the valence edge, in one made the lowest empty state another band's, and moved the d states' centre up by up to 0.4 eV and the anion's p down by up to 0.6 in the five where those were compared, while another choice of orbitals often changes a share by 10 to 60% of itself."}, "notes": ["Our DFT code projects the states on free atoms' orbitals, made orthogonal by Löwdin's method, and our own script averages over energy, so counts and shares are approximate.", "A shell's centre is the mean energy of the middle 80% of its filled states, over all its element's atoms, and its marks are the means around their 10% and 90% points. Its count includes its share of the bonds, so a formally empty shell has one too.", "What a shell has below the lowest energy that is counted, as in the 2s bands of N, O and F, is left out, so its count can be short.", "Energies are from the valence-band top, and states are counted down to −12 eV. A shell may have gaps between its marks, so its centre is a mean and needn't be a level. Weight in a distant band can pull a mark far out, and the centre too.", "The U lowers the filled states of the shell that it acts on and raises the empty ones, so these figures depend on its size.", "The shares of the highest filled and the lowest empty state are means over any states that are degenerate with them. Those within 0.3 eV can differ, since a flatter band nearby can outweigh that state.", "The rest of the states lies in shells that aren't named, such as most elements' outer s, or in no orbital, as between the atoms. Most metals' empty p shells aren't projected on, so their neighbours' counts and shares take in part of that weight.", "The empty d shell of Ca is projected on for the shares, and not for the counts.", "The d shell of Ca is wide enough to take in part of the neighbours' states, so its weight in the filled states can be too high.", "The remaining notes are on the crystal's structure and ground state.", "In our tests on oxides, the gap in r²SCAN with a U missed measured ones by 0.5 eV on average, and was about as often too wide as too narrow.", "r²SCAN+U can choose the wrong magnetic order, or give one to a crystal that really has none."], "caution": "The crystal's structure or ground state is in some doubt; see the notes after the results.", "structure": {"cell": {"a": 7.403, "b": 6.284, "c": 10.218, "beta": 100.57}, "sites": [["Ca", "2e", 0.333, 0.25, 0.8008], ["Cr", "2a", 0, 0, 0], ["Cr", "2e", 0.3595, 0.25, 0.1991], ["Cr", "2e", 0.7713, 0.25, 0.4394], ["P", "2e", 0.2095, 0.25, 0.4829], ["P", "2e", 0.6851, 0.25, 0.1114], ["P", "2e", 0.7397, 0.25, 0.7645], ["O", "2e", 0.0125, 0.25, 0.404], ["O", "2e", 0.1201, 0.25, 0.098], ["O", "2e", 0.3439, 0.25, 0.387], ["O", "2e", 0.4878, 0.25, 0.0327], ["O", "2e", 0.6442, 0.25, 0.2556], ["O", "2e", 0.8008, 0.25, 0.6314], ["O", "2e", 0.9182, 0.25, 0.8746], ["O", "4f", 0.2097, 0.5461, 0.9069], ["O", "4f", 0.248, 0.0599, 0.5805], ["O", "4f", 0.3807, 0.5613, 0.2111]], "relaxed_in": "r²SCAN+U (U = 1 eV on Cr)", "starting_structure": "a calculated one from the Materials Project"}, "values": {"filled_shells": {"Cr 3d": {"electrons_per_atom": 4.0, "centre_eV": -3.08, "lower_mark_eV": -6.7, "upper_mark_eV": -1.0}, "P 3p": {"electrons_per_atom": 1.0, "centre_eV": -6.99, "lower_mark_eV": -8.1, "upper_mark_eV": -4.0}, "O 2p": {"electrons_per_atom": 5.0, "centre_eV": -4.67, "lower_mark_eV": -8.1, "upper_mark_eV": -2.2}}, "shares_within_0.3_eV_of_the_valence_band_top_percent": {"O 2p": 52, "Cr 3d": 43, "the rest": 5}, "shares_within_0.3_eV_of_the_conduction_band_bottom_percent": {"Cr 3d": 72, "O 2p": 16, "P 3p": 1, "the rest": 11}, "shares_of_the_highest_filled_state_percent": {"O 2p": 52, "Cr 3d": 42, "the rest": 5}, "shares_of_the_lowest_empty_state_percent": {"Cr 3d": 73, "O 2p": 13, "P 3p": 1, "the rest": 12}, "other_spins_edge_below_the_valence_band_top_eV": 0.57, "other_spins_edge_above_the_conduction_band_bottom_eV": 0.0, "top_and_bottom_have_opposite_spins": true}, "ground_state": {"method": "r²SCAN+U", "program": "our DFT code", "energy_above_hull_meV_per_atom": 21, "magnetic_order": "ferrimagnetic", "kind_of_order_is_decided_in_this_method": false}, "notes_on_the_results": {"notes": ["The remaining notes are on the crystal's structure and ground state.", "The magnetic order is undecided, since the lowest states are too close to rank with confidence.", "The gap depends on the order: in r²SCAN+U and on the same k-points, another state, with opposed spins and no net moment, has a gap that is 0.51 eV wider."]}, "run_times": {"this_property": ["Our DFT code, r²SCAN+U single point with density of states, 2 runs (40 atoms, 48 k-points, 432-point k-mesh for the density of states, spin-polarised): 11 to 14 min each on 16 vCPUs (AMD EPYC).", "Of these, the runs added for the analysis of the shells (methods run: r²SCAN+U) used 3.0 vCPU-hours.", "Of these, the runs added for the analysis of the band edges (methods run: r²SCAN+U) used 3.7 vCPU-hours.", "A calculation may also rest on runs that weren't added for it."]}}